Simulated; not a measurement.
{"formula": "ReO3F", "space_group": "P2/c", "property": "orbital make-up of the electronic states", "method": {"name": "r²SCAN+rVV10, with Löwdin's projections of the states", "program": "our DFT code", "known_error": "In our tests on 61 crystals, our DFT code and VASP agreed within 0.05 eV on a centre and 1 point on a share nine times in ten, but another choice of orbitals often changes a share by 10 to 60% of itself, and typically moves a centre by 0.1 eV, or by 0.3 for an early metal's d and 0.7 for a metal's p."}, "notes": ["Our DFT code projects the states on free atoms' orbitals, made orthogonal by Löwdin's method, and our own script averages over energy, so counts and shares are approximate.", "A shell's centre is the mean energy of the middle 80% of its filled states, over all its element's atoms, and its marks are the means around their 10% and 90% points. Its count includes its share of the bonds, so a formally empty shell has one too.", "What a shell has below the lowest energy that is counted, as in the 2s bands of N, O and F, is left out, so its count can be short.", "Energies are from the valence-band top, and states are counted down to −12 eV. A shell may have gaps between its marks, so its centre is a mean and needn't be a level. Weight in a distant band can pull a mark far out, and the centre too.", "The shares of the highest filled and the lowest empty state are means over any states that are degenerate with them. Those within 0.3 eV can differ, since a flatter band nearby can outweigh that state.", "The rest of the states lies in shells that aren't named, such as most elements' outer s, or in no orbital, as between the atoms. Most metals' empty p shells aren't projected on, so their neighbours' counts and shares take in part of that weight.", "These states are calculated without spin–orbit coupling, which would split Re 5d.", "The remaining notes are on the crystal's structure and ground state.", "The gap in r²SCAN+rVV10 is typically 20 to 30% too narrow, by our tests."], "values": {"filled_shells": {"Re 5d": {"electrons_per_atom": 3.8, "centre_eV": -4.16, "lower_mark_eV": -5.6, "upper_mark_eV": -2.5}, "O 2p": {"electrons_per_atom": 4.5, "centre_eV": -2.03, "lower_mark_eV": -4.9, "upper_mark_eV": -0.2}, "F 2p": {"electrons_per_atom": 5.6, "centre_eV": -2.44, "lower_mark_eV": -5.0, "upper_mark_eV": -0.9}}, "shares_within_0.3_eV_of_the_valence_band_top_percent": {"O 2p": 92, "F 2p": 7, "the rest": 1}, "shares_within_0.3_eV_of_the_conduction_band_bottom_percent": {"Re 5d": 56, "O 2p": 42, "the rest": 2}, "shares_of_the_highest_filled_state_percent": {"O 2p": 94, "F 2p": 4, "the rest": 1}, "shares_of_the_lowest_empty_state_percent": {"Re 5d": 56, "O 2p": 41, "F 2p": 1, "the rest": 2}}, "structure": {"cell": {"a": 6.741, "b": 5.906, "c": 10.182, "beta": 90.05}, "sites": [["Re", "2e", 0, 0.0553, 0.25], ["Re", "4g", 0.3344, 0.2834, 0.8644], ["O", "2f", 0.5, 0.5507, 0.25], ["O", "4g", 0.1494, 0.2298, 0.1652], ["O", "4g", 0.1655, 0.032, 0.8908], ["O", "4g", 0.1881, 0.4993, 0.9107], ["O", "4g", 0.485, 0.2412, 0.9937], ["F", "2f", 0.5, 0.9553, 0.25], ["F", "4g", 0.1669, 0.234, 0.6877]], "relaxed_in": "r²SCAN+rVV10", "starting_structure": "a calculated one from the Materials Project"}, "ground_state": {"method": "r²SCAN+rVV10", "program": "our DFT code", "energy_above_hull_meV_per_atom": 0, "magnetic_order": "none"}, "run_times": {"this_property": ["Our DFT code, r²SCAN+rVV10 single point with density of states (30 atoms, 60 k-points, 540-point k-mesh for the density of states): 62 s on 16 vCPUs (AMD EPYC)."]}}